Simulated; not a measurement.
{"formula": "Cd2SnO4", "space_group": "Pbam", "property": "Seebeck coefficient against doping and temperature", "of": {"carriers": "electrons"}, "method": {"name": "Boltzmann equation at a constant relaxation time, on r²SCAN's bands with spin–orbit coupling", "program": "The DFT code and BoltzTraP2 26.3.1", "known_error": "In our only tests with gaps over 1 eV in r²SCAN, on three oxides and TiCoSb, whose gaps reach 2.2 eV, it fell short of all 14 measured coefficients, typically by a third. Our checks add no k-points between the lines that a note describes, so a value can occasionally be off by several times what they show, above all where many bands cross near an edge, as in a supercell."}, "notes": ["Each mass is that of one parabolic band with as many electrons and the same conductivity or Seebeck coefficient. Those are of the electrons alone, and count the undoped crystal's own among them.", "The values without an axis are for grains of all orientations side by side.", "While one sign of carrier conducts, the coefficient depends on how the relaxation time changes with energy, and not on its length. The second set of values has scattering in proportion to the density of states, which in doped crystals missed measurements by more, nearly always falling short, and sometimes had the wrong sign.", "The highest power factor is sought among the dopings of 10¹⁷ to 10²¹ per cm³ that give the coefficient the carriers' own sign, and leave the Fermi level within 0.5 eV of the gap.", "Doping only moves the Fermi level in the static crystal's bands, which is crude at 10²¹ per cm³. Phonon drag and polarons are left out, and whether the crystal can be so doped or so heated isn't calculated.", "The remaining notes are on the crystal's structure and ground state.", "The gap of an oxide of Zn, Cd, In or tetravalent Sn in r²SCAN is often half the real one."], "values": {"net_doping_per_cm3": [1e+18, 1e+19, 1e+20, 1e+21], "seebeck_coefficient_microvolt_per_K": {"300 K": [-277, -110, -28, null], "600 K": [-367, -181, -56, null], "900 K": [-420, -231, -83, null]}, "seebeck_coefficient_with_scattering_by_density_of_states_microvolt_per_K": {"300 K": [null, -75, -13, null], "600 K": [-316, -135, -27, null], "900 K": [-367, -179, -43, null]}, "seebeck_coefficient_by_axis_microvolt_per_K": {"a": {"300 K": [-278, -110, -29, null], "600 K": [-368, -182, -57, null], "900 K": [-420, -232, -84, null]}, "b": {"300 K": [null, -109, -28, null], "600 K": [-367, -181, -56, null], "900 K": [-420, -230, -82, null]}, "c": {"300 K": [-277, -110, -28, null], "600 K": [-368, -182, -57, null], "900 K": [-420, -231, -83, null]}}, "conductivity_over_relaxation_time_1e18_per_ohm_m_s": {"300 K": [0.15, 1.4, 12, null], "600 K": [0.14, 1.4, 12, null], "900 K": [0.14, 1.3, 11, null]}, "conductivity_over_relaxation_time_by_axis_1e18_per_ohm_m_s": {"a": {"300 K": [0.14, 1.4, 11, null], "600 K": [0.13, 1.3, 11, null], "900 K": [0.13, 1.3, 11, null]}, "b": {"300 K": [null, 1.5, 12, null], "600 K": [0.15, 1.4, 12, null], "900 K": [0.14, 1.4, 12, null]}, "c": {"300 K": [0.15, 1.4, 12, null], "600 K": [0.14, 1.4, 12, null], "900 K": [0.14, 1.3, 11, null]}}, "undoped_seebeck_coefficient_microvolt_per_K": {"600 K": -793, "900 K": -527}, "undoped_seebeck_coefficient_with_scattering_by_density_of_states_microvolt_per_K": {"600 K": -865, "900 K": -550}, "undoped_seebeck_coefficient_by_axis_microvolt_per_K": {"a": {"600 K": -691, "900 K": -459}, "b": {"600 K": -900, "900 K": -587}, "c": {"600 K": -788, "900 K": -535}}, "undoped_conductivity_over_relaxation_time_1e18_per_ohm_m_s": {"600 K": 0.00025, "900 K": 0.017}, "undoped_conductivity_over_relaxation_time_by_axis_1e18_per_ohm_m_s": {"a": {"600 K": 0.00025, "900 K": 0.017}, "b": {"600 K": 0.00025, "900 K": 0.017}, "c": {"600 K": 0.00025, "900 K": 0.017}}, "undoped_carriers_of_each_sign_per_cm3": {"600 K": 1700000000000000.0, "900 K": 1.2e+17}, "fermi_level_above_the_conduction_band_bottom_eV": {"300 K": [-0.01, 0.08, 0.37, null], "600 K": [-0.09, 0.06, 0.37, null], "900 K": [-0.18, 0.01, 0.35, null]}, "conductivity_mass_in_electron_masses": {"300 K": [0.19, 0.2, 0.24, null], "600 K": [0.2, 0.2, 0.24, null], "900 K": [0.21, 0.21, 0.25, null]}, "seebeck_mass_in_electron_masses": {"300 K": [0.18, 0.19, 0.2, null], "600 K": [0.19, 0.19, 0.21, null], "900 K": [0.19, 0.19, 0.21, null]}, "highest_power_factor_over_relaxation_time_1e10_W_per_m_K2_s": {"300 K": 1.7, "600 K": 4.8, "900 K": 8.7}, "doping_at_that_power_factor_per_cm3": {"300 K": 7e+18, "600 K": 2e+19, "900 K": 4e+19}, "seebeck_coefficient_at_that_power_factor_microvolt_per_K": {"300 K": -131, "600 K": -134, "900 K": -135}, "gap_of_these_bands_eV": 1.13}, "structure": {"cell": {"a": 5.586, "b": 9.935, "c": 3.2}, "sites": [["Cd", "4g", 0.06, 0.3233, 0], ["Sn", "2b", 0, 0, 0.5], ["O", "4g", 0.2343, 0.0408, 0], ["O", "4h", 0.1361, 0.8082, 0.5]], "relaxed_in": "r²SCAN", "starting_structure": "a measured one from the Crystallography Open Database"}, "ground_state": {"method": "r²SCAN", "program": "dft", "energy_above_hull_meV_per_atom": 0, "magnetic_order": "none"}, "notes_on_the_results": {"notes": ["The bands have a gap of 1.13 eV, against a gap of 1.13 eV without spin–orbit coupling.", "Within 0.3 eV of their bottom, the conduction bands have minima at Γ (one valley).", "The sums count the calculated bands' states within 1.2 eV of the band edges, with BoltzTraP2's limit on the Fermi function's argument (fd._FD_XMAX) set to 60. For the second set, our script finds the mean squared velocity at each energy in bins of 0.005 meV, on up to eight randomly shifted k-meshes.", "BoltzTraP2 interpolated the bands from 475 k-points that symmetry leaves distinct, and misses further points near the edges by about 2 meV. The crystal's lattice planes lie up to 9.9 Å apart, so each k-point near a band edge was put on a line of 12 across the zone, at right angles to those planes. As a check, the sums were repeated with lines of half as many, and with a Fourier series that is smoother from one line to the next, each time with other random shifts. That changes the given tables of Seebeck coefficients and conductivities by 5% or less, with a coefficient's size taken as at least 86 μV/K and at most 500. Any that it changes by over 5%, or doesn't give, is null, as is an axis's coefficient wherever its conductivity is. So is any mass or power factor that rests on one, or itself changes by over 10%, or whose best doping isn't settled.", "The undoped values hang on the gap, and the coefficient above all on the assumption that electrons and holes have the same relaxation time. At 600 K they hold only for a perfect crystal, since a real one's defects can outnumber so few carriers. At 300 K so few carriers cross the gap that they aren't given.", "A Seebeck coefficient is also null where the Fermi level would lie over 0.5 eV beyond the gap, which wasn't calculated."]}, "run_times": {"this_property": ["r²SCAN+SOC single point with band energies, 4 runs (14 atoms, 60 k-points): from 10 s (bands at 4 k-points) to 21 s (bands at 127 k-points) on 16 vCPUs (AMD EPYC), summing to 62 s.", "r²SCAN+SOC single point with band energies, 2 runs (14 atoms, 60 k-points): 29 s (bands at 153 k-points) and 35 s (bands at 154 k-points) on 16 vCPUs (Intel Xeon).", "BoltzTraP2, band interpolation and Boltzmann transport, 3 runs (14 atoms, 13 bands): from 28 s to 47 s (both of those: 475 irreducible k-points) on 4 vCPUs (AMD EPYC), summing to 1.8 min.", "BoltzTraP2, band interpolation and search for valleys (14 atoms, 13 bands, 174 irreducible k-points): 9 s on 4 vCPUs (Intel Xeon).", "Together these used 41 vCPU-minutes."]}}